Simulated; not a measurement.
{"material": "C2/m Ta₂Te₃(20-1) on P6₃/mmc TiSe(10-10)", "family": "joints between two conductors", "design": {"substrate": "TiSe", "film": "Ta2Te3", "fit": 1}, "method": "One abrupt interface between two stoichiometric slabs in vacuum, at 0 K, with the film strained to the substrate. Indices are on the axes of each space group's standard setting. Each crystal was relaxed beforehand in r²SCAN+rVV10 in VASP. The learned potential PET-MAD ranked its faces and endings, and with D3 chose the arrangement, and but for magnetic metals and some other magnets set the film's thinning and inner displacements and each slab's far face, which DFT holds as they are. r²SCAN+rVV10 in our DFT code (PAW, 480 eV, dipole correction) relaxed up to 6 Å on each side of the interface, and the same atoms of each slab alone, for up to three pairs of endings. The values are those of the pair with the highest work of separation less the cost of its two cuts, which is the potential's less what the bare slabs gain in DFT.", "check_against_measurements": {"summary": "The works were compared with published values for 30 pairs. The 6 pairs of solid elements, whose values rest on estimated surface energies, were 0.27 J/m² off (root mean square), but the 24 of a metal on a carbide, nitride or boride, mostly measured as liquid drops and then raised by 28% (the median by which the solid metals' calculated surface energies exceed their liquids' measured surface tensions), were 1.3 J/m² too high on average, and their differences hardly beat predicting none (1.15 against 1.26 J/m²). The work functions of 41 faces, nearly all of elements, were 0.31 eV off, and 0.11 eV too low on average. Works between other compounds, and the distance, are unchecked. About a fifth of the library was added after this comparison: most of its magnets, ordered alloys and semimetals, every crystal of over 24 atoms, and those with Pr, Nd or a noble gas.", "properties": {"work of separation": {"bar": "missed, with an error in a change of 1.18 J/m², against a bar of 0.45 and 1.44 for predicting no change", "least_change_taken_as_resolved": "1.45 J/m²"}, "contact potential": {"bar": "missed, with an error in a change of 0.41 eV, against a bar of 0.30 and 0.82 for predicting no change", "least_change_taken_as_resolved": "0.45 eV"}}}, "warnings": ["Nothing tests how far the two crystals would react in time, or whether this interface could be grown. Other faces, endings or oxygen contents can give very different values."], "caution": "Some of these results are doubtful; see the notes after them.", "substrate": {"formula": "TiSe", "space_group": "P6_3/mmc", "lattice_lengths_A": [3.415, 3.415, 6.753], "face": "(10-10)", "cells_in_the_ending": 1, "outer_planes_before_relaxing": "Se, Ti₂ at 1.0 Å, Se at 2.0 Å, Se at 3.0 Å", "on_the_relaxed_bare_face": "each element's outermost atom lies at a depth of 0.0 Å for Se and 1.3 Å for Ti", "bare_work_function_eV": 3.95}, "film": {"formula": "Ta2Te3", "space_group": "C2/m", "lattice_lengths_A": [14.65, 3.519, 12.299], "face": "(20-1)", "cells_in_the_ending": 1, "outer_planes_before_relaxing": "Te, Te₂ at 0.8 Å, Ta at 1.9 Å, Ta at 2.3 Å", "on_the_relaxed_bare_face": "each element's outermost atom lies at a depth of 0.0 Å for Te and 2.0 Å for Ta", "note": "The lattice lengths are the unstrained crystal's, and the bare levels the strained film's.", "bare_work_function_eV": 4.73}, "fit": "2 cells of Ta₂Te₃(20-1) on 3 of TiSe(10-10), with [010] along [1-210], in 69.2 Å² and 88 atoms; the film is strained by −1.4% and −3.0% in the plane and +2.4% along its normal", "values": {"work_of_separation_J_per_m2": 0.35, "shortest_distance_across_A": 3.14, "contact_potential_eV": 0.78}, "standard_errors": {}, "definitions": {"work_of_separation_J_per_m2": "The energy to part the interface into two relaxed slabs, with the film still strained.", "shortest_distance_across_A": "The shortest distance between an atom of the substrate and one of the film.", "contact_potential_eV": "The film's work function less the substrate's, on the bare faces that join."}, "search": ["the learned potential PET-MAD, with D3's dispersion, relaxed 32 placings, and has a work of separation of 0.48 J/m² for this one", "TiSe ends, before relaxing and in one cell of its face, in Se, Ti₂ at 1.0 Å, Se at 2.0 Å, Se at 3.0 Å", "Ta₂Te₃ ends, before relaxing and in one cell of its face, in Te, Te₂ at 0.8 Å, Ta at 1.9 Å, Ta at 2.3 Å"], "other_endings": [], "bonding": "shortest distance across 3.14 Å (Te–Ti, the film's atom first); contacts within 1.17 times their covalent radii and 0.7 Å of both atoms' shortest: Te–Ti 1.4 per nm² at 3.14 Å", "structure": {"cell_A": [[3.415, 0.0, 0.0], [0.0, 20.259, 0.0], [0.0, 0.0, 40.32]], "symbols": "Se Ti Ti Se Se Ti Ti Se Se Ti Ti Se Se Ti Ti Se Se Ti Ti Se Se Ti Ti Se Se Ti Ti Se Se Ti Ti Se Se Ti Ti Se Se Ti Ti Se Se Ti Ti Se Se Ti Ti Se Te Te Te Ta Ta Ta Ta Te Te Te Te Te Te Ta Ta Ta Ta Te Te Te Te Te Te Ta Ta Ta Ta Te Te Te Te Te Te Ta Ta Ta Ta Te Te Te", "substrate_atoms": 48, "positions_from_the_learned_potential_A": [[3.41, 1.69, 7.41], [1.7, 0.2, 8.69], [1.71, 3.18, 8.69], [3.41, 5.07, 9.28], [1.7, 1.69, 10.6], [3.41, 20.22, 11.4], [3.41, 3.42, 11.4], [1.71, 5.07, 12.4], [3.41, 1.69, 13.4], [1.7, 0.01, 14.38], [1.71, 3.36, 14.36], [0.01, 5.15, 15.24], [1.71, 1.71, 16.4], [3.4, 20.17, 16.95], [0.03, 3.49, 17.01], [1.75, 4.85, 18.23], [3.41, 8.44, 7.41], [1.7, 6.95, 8.69], [1.71, 9.93, 8.69], [3.41, 11.82, 9.28], [1.7, 8.44, 10.6], [3.41, 6.71, 11.4], [3.41, 10.17, 11.4], [1.71, 11.82, 12.4], [0.01, 8.45, 13.41], [1.72, 6.82, 14.39], [1.72, 10.07, 14.43], [0.0, 11.77, 15.26], [1.74, 8.42, 16.54], [0.06, 6.58, 17.31], [0.02, 10.28, 17.23], [1.71, 11.89, 18.29], [3.41, 15.19, 7.41], [1.7, 13.7, 8.69], [1.71, 16.68, 8.69], [3.41, 18.57, 9.28], [1.7, 15.2, 10.6], [3.41, 13.46, 11.4], [3.41, 16.92, 11.4], [1.71, 18.57, 12.4], [3.41, 15.15, 13.42], [1.7, 13.55, 14.49], [1.7, 16.81, 14.34], [3.41, 18.47, 15.23], [1.69, 15.28, 16.56], [3.41, 13.39, 17.09], [3.38, 17.09, 17.38], [1.68, 18.83, 18.18], [1.35, 3.31, 32.91], [3.06, 0.05, 32.11], [3.06, 6.84, 32.02], [3.06, 4.24, 30.9], [1.35, 1.74, 30.56], [3.06, 8.96, 30.16], [1.35, 6.45, 29.83], [1.35, 3.86, 28.72], [3.05, 0.52, 28.61], [3.06, 7.37, 27.85], [3.06, 2.95, 25.38], [3.03, 9.83, 24.65], [1.29, 6.46, 24.51], [1.34, 3.87, 23.39], [3.06, 1.37, 23.05], [1.32, 8.62, 22.72], [3.0, 6.09, 22.34], [3.07, 3.51, 21.2], [1.35, 0.2, 21.07], [1.24, 7.12, 20.39], [3.06, 13.44, 32.91], [1.35, 10.18, 32.11], [1.35, 16.97, 32.02], [1.35, 14.37, 30.9], [3.05, 11.87, 30.56], [1.35, 19.09, 30.16], [3.06, 16.58, 29.83], [3.06, 13.99, 28.72], [1.34, 10.65, 28.61], [1.35, 17.5, 27.85], [1.35, 13.08, 25.38], [1.37, 19.9, 24.53], [3.11, 16.63, 24.48], [3.06, 14.01, 23.41], [1.33, 11.51, 23.07], [3.09, 18.7, 22.54], [1.4, 16.16, 22.33], [1.34, 13.6, 21.23], [3.05, 10.25, 21.13], [3.15, 16.9, 20.29]], "relaxed_positions_A": [[3.41, 1.69, 7.41], [1.7, 0.2, 8.69], [1.71, 3.18, 8.69], [3.41, 5.07, 9.28], [1.7, 1.69, 10.6], [3.41, 20.22, 11.4], [3.41, 3.42, 11.4], [1.71, 5.07, 12.4], [3.41, 1.67, 13.44], [1.7, -0.01, 14.49], [1.71, 3.36, 14.45], [0.0, 5.1, 15.25], [1.71, 1.7, 16.46], [3.39, 20.17, 17.03], [0.03, 3.48, 17.06], [1.75, 4.91, 18.29], [3.41, 8.44, 7.41], [1.7, 6.95, 8.69], [1.71, 9.93, 8.69], [3.41, 11.82, 9.28], [1.7, 8.44, 10.6], [3.41, 6.71, 11.4], [3.41, 10.17, 11.4], [1.71, 11.82, 12.4], [0.0, 8.46, 13.47], [1.71, 6.82, 14.52], [1.71, 10.08, 14.56], [-0.0, 11.81, 15.3], [1.74, 8.42, 16.61], [0.06, 6.56, 17.24], [0.01, 10.28, 17.2], [1.7, 11.84, 18.34], [3.41, 15.19, 7.41], [1.7, 13.7, 8.69], [1.71, 16.68, 8.69], [3.41, 18.57, 9.28], [1.7, 15.2, 10.6], [3.41, 13.46, 11.4], [3.41, 16.92, 11.4], [1.71, 18.57, 12.4], [3.41, 15.16, 13.46], [1.7, 13.57, 14.62], [1.7, 16.82, 14.46], [3.41, 18.48, 15.29], [1.68, 15.28, 16.64], [3.4, 13.4, 17.16], [3.37, 17.11, 17.4], [1.67, 18.81, 18.29], [1.35, 3.35, 33.12], [3.06, 0.1, 32.32], [3.07, 6.89, 32.22], [3.06, 4.29, 31.11], [1.35, 1.79, 30.76], [3.06, 9.01, 30.37], [1.36, 6.5, 30.04], [1.35, 3.91, 28.93], [3.06, 0.56, 28.82], [3.06, 7.42, 28.06], [3.06, 3.0, 25.58], [3.04, 9.88, 24.89], [1.31, 6.47, 24.77], [1.35, 3.89, 23.55], [3.06, 1.43, 23.26], [1.32, 8.6, 22.99], [3.01, 6.11, 22.58], [3.07, 3.51, 21.38], [1.36, 0.2, 21.31], [1.27, 7.15, 20.63], [3.06, 13.48, 33.12], [1.35, 10.23, 32.32], [1.36, 17.02, 32.22], [1.35, 14.42, 31.11], [3.06, 11.92, 30.76], [1.35, 19.14, 30.37], [3.06, 16.63, 30.04], [3.06, 14.04, 28.93], [1.35, 10.69, 28.82], [1.36, 17.55, 28.06], [1.35, 13.13, 25.58], [1.37, 19.95, 24.75], [3.1, 16.67, 24.71], [3.06, 14.03, 23.58], [1.35, 11.54, 23.3], [3.08, 18.71, 22.79], [1.4, 16.2, 22.57], [1.35, 13.6, 21.43], [3.05, 10.26, 21.41], [3.14, 16.96, 20.53]], "largest_force_eV_per_A": 0.046}, "notes_on_the_results": {"warnings": ["The calculated cell of TiSe differs in shape from its measured one by over 5%, so the fit and the strains may not be the real crystal's."]}, "run_times": ["structure search with the learned potential PET-MAD and D3 (88 atoms): 166 s on 16 vCPUs (AMD EPYC).", "r²SCAN+rVV10 relaxation of a slab in our DFT code, 3 runs (40 to 88 atoms): 125 to 712 s each on 16 vCPUs (Intel Xeon).", "r²SCAN+rVV10 single point of a slab in our DFT code, 3 runs (40 to 88 atoms): 84 to 284 s each on 16 vCPUs (Intel Xeon)."]}